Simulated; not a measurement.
{"formula": "CaMg3GeN4", "space_group": "Cm", "property": "point defect", "of": {"defect": "Ge on Mg's site", "site": ["Mg", "2a", 0.3381, 0, 0.5367]}, "method": {"name": "HSE06 supercell at one k-point, with the atoms held where r²SCAN left them after a search in PBEsol, and corrected for its size", "program": "VASP 6.6.1, with our DFT code for the band gap and the permittivities, and pydefect 0.10.1 for the correction"}, "notes": ["Only the nearest neighbours are listed, so longer bonds may be left out.", "The remaining notes are on the crystal's structure and ground state.", "The gap in r²SCAN is typically 20 to 30% too narrow, by our tests."], "caution": "Some of these results are doubtful; see the notes after them.", "values": {"host_band_gap_eV": 2.32, "stable_charges": null, "transition_levels": [{"charges": "+2/0", "above_valence_band_eV": null, "below_conduction_band_eV": null}]}, "structure": {"cell": {"a": 11.378, "b": 3.296, "c": 8.249, "beta": 131.99}, "sites": [["Ca", "2a", 0, 0, 0], ["Mg", "2a", 0.1413, 0, 0.7886], ["Mg", "2a", 0.3381, 0, 0.5367], ["Mg", "2a", 0.7895, 0, 0.152], ["Ge", "2a", 0.5856, 0, 0.3785], ["N", "2a", 0.1395, 0, 0.5378], ["N", "2a", 0.3815, 0, 0.1127], ["N", "2a", 0.5566, 0, 0.8377], ["N", "2a", 0.7257, 0, 0.333]], "relaxed_in": "r²SCAN", "starting_structure": "a calculated one, made by putting other elements into a structure from the Materials Project or the Crystallography Open Database and relaxing it with the learned potential PET-OMat"}, "ground_state": {"method": "r²SCAN", "program": "our DFT code", "energy_above_hull_meV_per_atom": 47, "magnetic_order": "none"}, "notes_on_the_results": {"notes": ["Charges from +2 to 0 were calculated, in a supercell of 72 atoms whose images lie 10.6 Å apart. There, at one mean-value k-point, away from Γ, VASP relaxed 13 defect structures with PBEsol, and then, with r²SCAN, the best at each charge that the defect held. A relaxation stops, often at its first step in the second functional, once it is predicted to gain under 4 meV more in the first or 8 meV in the second, and that gain is counted. One that runs out of steps may have up to 50 meV left. The size correction (after Kumagai and Oba) uses a static permittivity of 10.5 to 15.8 by axis. Of three sites it is on the one that is lowest at a charge of +2, by 0.03 and 0.12 eV in PBEsol. Its other charges were started only there, and on another site its levels may differ.", "VASP then ran HSE06 on three of the defect's structures and on the perfect cell, with the atoms held. Those are the states that were stable in r²SCAN or might become so, and the hybrid hasn't tested any other charge. The valence-band top is the perfect cell's highest level, moved by r²SCAN's step from its k-point to the true top, and the gap of 2.3 eV is HSE06's by our DFT code.", "As the Fermi level rises through the gap, the defect's charge seems to go from +2 to 0. (+2/0) isn't settled: at a charge of +1, the study in r²SCAN, with self-interaction taken out, traps its electron, and the hybrid binds it less than that study does, and by under 0.6 eV if at all, on a structure from that study. Whatever that state's energy, the charges +2 and 0 cross 2.00 eV above the valence-band top and 0.32 eV below the conduction-band bottom. The charge of 0 may not be stable at all, since the state at a charge of +1 may lie lower. No negative state was found to be stable in the gap.", "Counting from the valence-band top, the study from r²SCAN's energies, in the same gap, has (+2/+1) at 1.72 eV; (+1/0) unsettled at 2.22 eV. That study's energy at a charge of +1 isn't plain r²SCAN's, whose self-interaction tends to spread a carrier. The trapped electron's energy is taken from its orbital, as calculated in the same structure without that carrier. Not all of that study's levels are settled.", "At a charge of +2, it has 4 N at 1.84 to 2.01 Å, where Mg had 4 N at 2.02 to 2.27 Å. At a charge of 0, it has 3 N at 1.95 Å, where Mg had 4 N at 2.02 to 2.27 Å (of which 1 N is now 3.42 Å away), and lies 0.8 Å off the site.", "With self-interaction taken out, the study in r²SCAN traps an electron 0.61 eV from the conduction-band bottom, at a charge of +1. Methods can differ by half an eV or more on such a carrier, even on one structure.", "No run was made at a negative charge, since the search stops where PBEsol shows no level of the defect's own for more electrons, so such a state isn't ruled out.", "These further numbers aren't settled. A state at a charge of +1 isn't counted, since a carrier is bound less than in r²SCAN with its self-interaction taken out. If it is counted, then by HSE06's own states, at +2, +1 and 0, the metastable (+2/+1) lies 0.20 eV below the conduction-band bottom.", "The remaining notes are on the crystal's structure and ground state.", "The crystal lies 47 meV per atom above another structure of this formula, one built by analogy with a form of CaMg₃SiN₄, in space group I4_1/a."], "on_the_method": {"known_error": "This sort of defect wasn't checked systematically, but donors' levels deeper than 0.1 eV were 0.3 eV from measured ones on average, and anion vacancies' 0.5 eV."}}, "run_times": {"this_property": ["Our DFT code, r²SCAN single point (9 atoms, 81 k-points): 13 s on 4 vCPUs (Intel Xeon).", "Our DFT code, HSE06 single point with band energies (9 atoms, 81 k-points, bands at 2 k-points): 62 s on 16 vCPUs (Intel Xeon).", "Our DFT code, r²SCAN single point with band energies (9 atoms, 192 k-points, bands at 4 k-points): 18 s on 4 vCPUs (Intel Xeon).", "Our DFT code, r²SCAN DFPT Γ-point phonons, permittivity and Born charges with their ground state (9 atoms, 144 k-points, further k-points of its own for the field's response): 4.3 min on 4 vCPUs (Intel Xeon Platinum 8259CL).", "pydefect, finite-size charge corrections, 15 runs: 2 to 3 s each on 4 vCPUs, summing to 32 s.", "Its runs, timed or not, include those on the perfect crystal, and the semilocal search for the defect's structures."]}}